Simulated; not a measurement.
{"formula": "Ba2SiAs3", "space_group": "Cmce", "property": "Bader charges", "method": {"name": "r²SCAN+rVV10, with Bader's analysis of the density", "program": "our DFT code", "known_error": "In our tests on over 100 crystals, our DFT code's and VASP's mean charges of an element differed by 0.01 e in the median, and by about 0.3 e at most, in perchlorates, where our DFT code's match a calculation with all the electrons."}, "notes": ["Sites are numbered by element in the order of the structure's list, and are given only where an element's atoms differ by 0.05 e or more.", "A Bader charge is not an oxidation state: in a salt it's usually smaller, and in an alloy it also counts how the atoms share the space.", "Our own script averages the atoms' charges, and gives any maximum of the density on a bond between two like atoms of a non-metal or metalloid to those atoms.", "Electrons between the atoms, as in an electride, count as an atom's unless the density has a maximum there."], "values": {"mean_charges_e": {"Ba": 1.35, "Si": 1.03, "As": -1.24}, "charges_of_unlike_sites_e": {"As1": -0.89, "As2": -1.48, "As3": -1.37}, "mean_basin_volumes_Å3": {"Ba": 28.1, "Si": 15.2, "As": 35.3}}, "structure": {"cell": {"a": 6.506, "b": 13.76, "c": 15.853}, "sites": [["Ba", "8f", 0, 0.0538, 0.1558], ["Ba", "8f", 0, 0.1431, 0.5622], ["Si", "8f", 0, 0.2446, 0.3474], ["As", "8e", 0.25, 0.3197, 0.25], ["As", "8f", 0, 0.0794, 0.3628], ["As", "8f", 0, 0.1484, 0.9605]], "relaxed_in": "r²SCAN+rVV10", "starting_structure": "a calculated one from the Alexandria database"}, "ground_state": {"method": "r²SCAN+rVV10", "program": "our DFT code", "energy_above_hull_meV_per_atom": 50, "magnetic_order": "none"}, "run_times": {"this_property": ["Our DFT code, r²SCAN+rVV10 single point with Bader charges (24 atoms, 128 k-points): 43 s on 16 vCPUs (AMD EPYC)."]}}